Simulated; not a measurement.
{"formula": "NaTl3Be2F8", "space_group": "P-3m1", "property": "Bader charges", "method": {"name": "r²SCAN, with Bader's analysis of the density", "program": "our DFT code", "known_error": "In our tests on over 100 crystals, our DFT code's and VASP's mean charges of an element differed by 0.01 e in the median, and by about 0.3 e at most, in perchlorates, where our DFT code's match a calculation with all the electrons."}, "notes": ["A Bader charge is not an oxidation state: in a salt it's usually smaller, and in an alloy it also counts how the atoms share the space.", "Our own script averages the atoms' charges, and gives any maximum of the density on a bond between two like atoms of a non-metal or metalloid to those atoms.", "The values leave out spin–orbit coupling.", "The remaining notes are on the crystal's structure and ground state.", "Without spin–orbit coupling, the gap in r²SCAN of a halide of Tl or Pb is typically about 10% too narrow.", "With spin–orbit coupling a gap in r²SCAN is usually too narrow, so it needn't be nearer the real one than the gap without."], "values": {"mean_charges_e": {"Na": 0.91, "Tl": 0.89, "Be": 1.78, "F": -0.89}, "mean_basin_volumes_Å3": {"Na": 7.9, "Tl": 27.3, "Be": 1.3, "F": 14.9}}, "structure": {"cell": {"a": 5.724, "c": 7.459}, "sites": [["Na", "1a", 0, 0, 0], ["Tl", "1b", 0, 0, 0.5], ["Tl", "2d", "1/3", "2/3", 0.1864], ["Be", "2d", "1/3", "2/3", 0.7388], ["F", "2d", "1/3", "2/3", 0.5344], ["F", "6i", 0.1851, 0.8149, 0.8128]], "relaxed_in": "r²SCAN", "starting_structure": "a calculated one from the Materials Project"}, "ground_state": {"method": "r²SCAN", "program": "our DFT code", "energy_above_hull_meV_per_atom": 0, "magnetic_order": "none"}, "run_times": {"this_property": ["Our DFT code, r²SCAN single point with Bader charges (14 atoms, 240 k-points): 9 s on 4 vCPUs (AMD EPYC)."]}}